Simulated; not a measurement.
{"formula": "Gd3BiRu4O14", "space_group": "R-3m", "property": "effective masses", "method": {"name": "r²SCAN without spin–orbit coupling or phonons, as the bare bands' conductivity masses, averaged over each edge's carriers at 300 K", "program": "The DFT code and BoltzTraP2 26.3.1", "known_error": "We have no test on magnets or on bands as narrow as its holes', whose masses depend strongly on the functional, and whose real carriers often hop as small polarons."}, "notes": ["A carrier's mass is the harmonic mean over directions.", "The distance to the next band is the least at one k-point, among the states within 0.1 eV of the edge.", "The masses are averaged over magnetic domains.", "Spin–orbit coupling on its heavy atoms can change the masses markedly.", "The moments are held in their order, which a real crystal may have lost at 300 K. Another order, even of nearly the same energy, can halve or double a heavy mass.", "The remaining notes are on the crystal's structure and ground state.", "The magnetic orders were compared without spin–orbit coupling, which is strong on Ru, and can change which is lowest.", "r²SCAN can choose the wrong magnetic order, or give one to a crystal that really has none."], "caution": "Some of these results are doubtful; see the notes after them.", "structure": {"cell": {"a": 7.27, "c": 17.707}, "sites": [["Gd", "9d", 0.5, 0, 0.5], ["Bi", "3a", 0, 0, 0], ["Ru", "3b", 0, 0, 0.5], ["Ru", "9e", 0.5, 0, 0], ["O", "6c", 0, 0, 0.1275], ["O", "18h", 0.1371, 0.8629, 0.6944], ["O", "18h", 0.1391, 0.8609, 0.4447]], "relaxed_in": "r²SCAN", "starting_structure": "a calculated one from the Alexandria database"}, "values": {"electron_mass_mₑ": 2.3, "electron_masses_by_direction_mₑ": {"in the ab plane": 2.7, "along c": 1.8}, "electron_density_of_states_mass_mₑ": 2.3, "effective_density_of_conduction_states_at_300_K_per_cm3": 8.6e+19, "distance_to_the_next_conduction_band_of_its_spin_eV": 0.09, "hole_mass_mₑ": 5.3, "hole_masses_by_direction_mₑ": {"in the ab plane": 5.8, "along c": 4.5}, "hole_density_of_states_mass_mₑ": 5.0, "effective_density_of_valence_states_at_300_K_per_cm3": 2.8e+20, "distance_to_the_next_valence_band_of_its_spin_eV": 0.01}, "ground_state": {"method": "r²SCAN", "program": "dft", "energy_above_hull_meV_per_atom": 3, "magnetic_order": "antiferromagnetic"}, "notes_on_the_results": {"notes": ["The gap of these bands, 0.16 eV, is well under HSE06's, 1.47, but HSE06 can overstate the gaps of such compounds, so either may be the nearer.", "The real crystal may be a metal, without these band edges.", "The magnetic cell is twice as large as the crystal's primitive cell. That folds the bands, so the next band can be the same one, brought from another wavevector.", "The remaining notes are on the crystal's structure and ground state.", "In its magnetic order, a distortion shifts atoms by up to 0.09 Å, which is averaged out in the structure that is given.", "The ground state's band edges weren't searched for again with spin–orbit coupling, so its gap with that may be too wide.", "Without a U, the gap in r²SCAN of a compound with moments on an open d shell can be several times too narrow."]}, "run_times": {"this_property": ["r²SCAN single point with band energies, 7 runs (44 atoms, 216 k-points, spin-polarised): from 3.4 min to 11 min (both of those: bands at 160 k-points) on 16 vCPUs, summing to 49 min.", "BoltzTraP2, band interpolation and Boltzmann transport (44 atoms, 18 bands, 447 irreducible k-points): 5 s on 4 vCPUs (Intel Xeon).", "Together these used 13 vCPU-hours."]}}